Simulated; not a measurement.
{"formula": "Ge4Se3S", "space_group": "P-1", "property": "point defect", "of": {"defect": "N on Se's site", "site": ["Se", "2i", 0.2975, 0.8065, 0.8499]}, "method": {"name": "HSE06 supercell at one k-point, with the atoms relaxed from where r²SCAN+rVV10 left them after a search in PBEsol, and corrected for its size, with r²SCAN+rVV10's changes of energy in a larger supercell of 144 atoms", "program": "VASP 6.6.1, with our DFT code for the band gap and the permittivities, and pydefect 0.10.1 for the correction", "known_error": "Only two deep acceptors' levels were checked, which were 0.06 and 0.13 eV deeper than measured; it binds localised holes less deeply than our study in r²SCAN, by up to 2 eV in the widest gaps; those tests had no larger supercell and no relaxation in the hybrid."}, "notes": ["Only the nearest neighbours are listed, so longer bonds may be left out. An element's sites are numbered in the order in which the structure lists them.", "The remaining notes are on the crystal's structure and ground state.", "The gap in r²SCAN+rVV10 is typically 20 to 30% too narrow, by our tests."], "values": {"host_band_gap_eV": 1.46, "stable_charges": [0, -1], "further_charges_may_be_stable": true, "transition_levels": [{"charges": "0/-1", "above_valence_band_eV": 0.11, "below_conduction_band_eV": 1.35}]}, "structure": {"cell": {"a": 5.877, "b": 5.877, "c": 11.481, "alpha": 101.78, "beta": 102.24, "gamma": 100.62}, "sites": [["Ge", "2i", 0.1279, 0.2457, 0.1247], ["Ge", "2i", 0.2415, 0.6162, 0.6207], ["Ge", "2i", 0.244, 0.8698, 0.3799], ["Ge", "2i", 0.3624, 0.255, 0.8678], ["Se", "2i", 0.2074, 0.6968, 0.1511], ["Se", "2i", 0.2975, 0.8065, 0.8499], ["Se", "2i", 0.3034, 0.2988, 0.3547], ["S", "2i", 0.1889, 0.2113, 0.6501]], "relaxed_in": "r²SCAN+rVV10", "starting_structure": "an ordered model of a disordered alloy, made by putting other elements into a structure from the Materials Project or the Crystallography Open Database and relaxing it with the learned potential PET-OMat"}, "ground_state": {"method": "r²SCAN+rVV10", "program": "our DFT code", "energy_above_hull_meV_per_atom": 31, "magnetic_order": "none"}, "notes_on_the_results": {"notes": ["Charges from +1 to −1 were calculated, in a supercell of 64 atoms whose images lie 11.8 Å apart. There, at one mean-value k-point, away from Γ, VASP relaxed 48 defect structures with PBEsol, and then, with r²SCAN+rVV10, the best at each charge that the defect held. A relaxation stops, often at its first step in the second functional, once it is predicted to gain under 4 meV more in the first or 8 meV in the second, and that gain is counted. One that runs out of steps may have up to 50 meV left. The size correction (after Kumagai and Oba) uses a static permittivity of 17 to 22 by axis. Each of three sites of Se had its own search through the charges. The numbers here are for the site Se2, on which the defect costs least in r²SCAN+rVV10, to within 0.05 eV, at a charge of 0.", "VASP then relaxed the perfect cell and four of the defect's structures in HSE06, on the same lattice but without dispersion forces. The perfect cell's atoms moved by up to 0.02 Å, which gained 0.02 eV, and the defect's structures were given the same moves beforehand. The valence-band top is the perfect cell's highest level, moved by r²SCAN's step from its k-point to the true top. The gap of 1.46 eV is HSE06's by our DFT code on r²SCAN's structure, plus the 0.01 eV by which relaxing widened it at the cell's k-point.", "With r²SCAN+rVV10, VASP also relaxed the states that are stable or nearly so in a larger supercell, of 144 atoms whose images lie 15.6 Å apart, and corrected them likewise. That changed their energies by −0.02 eV at 0 and −0.06 eV at −1. HSE06 wasn't run in that cell, and its energies at those charges are given the same changes.", "As the Fermi level rises through the gap, the defect's charge goes from 0 to −1. (0/−1) lies 0.11 eV above the valence-band top and 1.35 eV below the conduction-band bottom. No positive state was found to be stable in the gap (but no starting structure put a second hole into the first one's distortion).", "Counting from the valence-band top, the study from r²SCAN+rVV10's energies, in HSE06's gap of 1.45 eV on r²SCAN's structure, has (0/−1) at 0.16 eV. That study's energy at a charge of 0 isn't plain r²SCAN's, whose self-interaction tends to spread a carrier. The trapped hole's energy is taken from its orbital, as calculated in the same structure without that carrier.", "At a charge of −1, it has 3 Ge at 1.93 Å, where Se had 3 Ge at 2.55 Å, and lies 0.5 Å off the site. At a charge of 0, with one unpaired electron and 42% of the atoms' spin on one Ge and one N, it has 3 Ge at 1.88 to 1.95 Å, where Se had 3 Ge at 2.55 Å, and lies 0.6 Å off the site.", "The defect's own relaxation in HSE06 gained 0.01 eV at +1, 0.02 eV at 0 and 0.01 eV at −1.", "The levels on the other sites are only for information, and are from r²SCAN+rVV10's energies in the first supercell, counted from HSE06's valence-band top. On Se1 it costs 0.01 eV more in mid-gap, and has (0/−1) at 0.20 eV. On Se3 it costs 0.05 eV more in mid-gap, and has (0/−1) at 0.23 eV."]}, "run_times": {"this_property": ["Our DFT code, r²SCAN single point (16 atoms, 32 k-points): 13 s on 4 vCPUs (AMD EPYC).", "Our DFT code, r²SCAN single point (16 atoms, 140 k-points): 18 s on 16 vCPUs (AMD EPYC).", "Our DFT code, r²SCAN single point with band energies, 3 runs (16 atoms): from 8 s (60 k-points, bands at 4 k-points) to 20 s (32 k-points, bands at 133 k-points) on 16 vCPUs (AMD EPYC), summing to 41 s.", "Our DFT code, r²SCAN single point with band energies (16 atoms, 32 k-points, bands at 15 k-points): 17 s on 4 vCPUs (AMD EPYC).", "Our DFT code, HSE06 single point with band energies (16 atoms, 60 k-points, bands at 9 k-points): 6.8 min on 32 vCPUs (AMD EPYC).", "Our DFT code, r²SCAN DFPT Γ-point phonons, permittivity and Born charges with their ground state (16 atoms, 84 k-points, 216-point k-mesh for the density and further k-points of its own for the field's response): 7.6 min on 16 vCPUs (AMD EPYC).", "pydefect, finite-size charge corrections, 67 runs: 2 to 6 s each on 4 vCPUs (AMD EPYC), summing to 3.3 min.", "Its runs, timed or not, include those on the perfect crystal, and the semilocal search for the defect's structures."]}}